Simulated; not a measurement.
{"formula": "BaPd2Sb2", "space_group": "P4/nmm", "property": "electric field gradients and quadrupole couplings", "method": {"name": "r²SCAN", "program": "our DFT code", "known_error": "In our tests on 74 crystals, 83 quadrupole couplings of various elements lay typically 10% from the measured ones, and within 25% four times in five, though small ones can be far off."}, "notes": ["The gradients are for atoms at rest. Vzz is the tensor's principal value of largest size. A coupling is the size of eQVzz/h, for the isotope's tabulated quadrupole moment Q (Stone, IAEA, INDC(NDS)-0833, 2021). A site's number counts its element's sites in the structure's order.", "Spin–orbit coupling is left out, which can move the gradients at and beside Sb. In our tests it moved some heavy elements' by next to nothing, and Bi's in Bi₂Se₃ by over half."], "caution": "Some of these results are doubtful; see the notes after them.", "structure": {"origin_choice": 2, "cell": {"a": 4.771, "c": 10.791}, "sites": [["Ba", "2c", 0.25, 0.25, 0.2442], ["Pd", "2a", 0.75, 0.25, 0], ["Pd", "2c", 0.25, 0.25, 0.6231], ["Sb", "2b", 0.75, 0.25, 0.5], ["Sb", "2c", 0.25, 0.25, 0.8773]], "relaxed_in": "r²SCAN", "starting_structure": "a calculated one from the Materials Project"}, "values": {"sites": {"Ba": {"Vzz_1e21_V_per_m2": 1.26, "asymmetry": 0.0, "isotope": "137Ba", "quadrupole_coupling_size_MHz": 7.17, "highest_NQR_line_MHz": 3.59}, "Pd1": {"Vzz_1e21_V_per_m2": 0.96, "asymmetry": 0.0, "isotope": "105Pd", "quadrupole_coupling_size_MHz": 15.3, "highest_NQR_line_MHz": 4.6}, "Pd2": {"Vzz_1e21_V_per_m2": -1.42, "asymmetry": 0.0, "isotope": "105Pd", "quadrupole_coupling_size_MHz": 22.7, "highest_NQR_line_MHz": 6.81}, "Sb1": {"Vzz_1e21_V_per_m2": -23.3, "asymmetry": 0.0, "Vzz_axis": "along c", "isotope": "121Sb", "quadrupole_coupling_size_MHz": 306, "highest_NQR_line_MHz": 91.8}, "Sb2": {"Vzz_1e21_V_per_m2": 4.57, "asymmetry": 0.0, "Vzz_axis": "along c (towards a neighbouring Pd)", "isotope": "121Sb", "quadrupole_coupling_size_MHz": 60.0, "highest_NQR_line_MHz": 18.0}}}, "ground_state": {"method": "r²SCAN", "program": "our DFT code", "energy_above_hull_meV_per_atom": 0, "magnetic_order": "none"}, "notes_on_the_results": {"notes": ["By Löwdin's projections, Sb1's p orbital along the axis of Vzz holds 1.28 electrons, and the two across it 1.04 each on average; Sb2's p orbital along the axis of Vzz holds 1.15 electrons, and the two across it 1.19 each on average. These counts move charge from anions to cations, so they compare only between sites with like neighbours, and to about 0.03 electron. In our tests such counts followed large changes of a gradient, but not always those of about 10%.", "The gradient at Pd1 and Pd2 is what is left of large parts that cancel. In our repeats of gradients over 0.3 × 10²¹ V/m² that passed our other checks, our DFT code's and VASP's sizes differed by over a quarter at 3 of 36 sites of Pd and 12 of 55 of Pt.", "At Ba, Pd1 and Pd2, a coarser mesh of k-points may change the gradient by up to a quarter, or by 0.04 × 10²¹ V/m² where it is small."]}, "run_times": {"this_property": ["Our DFT code, r²SCAN single point with electric field gradients, 2 runs (10 atoms): 18 s (768 k-points) and 21 s (1,620 k-points) on 16 vCPUs.", "Our DFT code, r²SCAN single point (10 atoms, 384 k-points): 15 s on 4 vCPUs (AMD EPYC).", "Together these used 11 vCPU-minutes."]}}